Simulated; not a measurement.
{"formula": "KZr2(AsO4)3", "space_group": "R-3c", "property": "electronic permittivity and Born charges", "method": {"name": "HSE06 perturbation theory, with the ions held, on the structure from r²SCAN", "program": "dft", "known_error": "In our tests of HSE06 on 19 crystals without moments, the electronic permittivity was typically 2% from the measured one, and at worst 35% too low."}, "notes": ["The indices and the reflectance, at normal incidence, hold well below the gap and above the vibrations, and the polarisability is by Clausius and Mossotti's relation. A single permittivity is a mean over directions, and the single index and the reflectance follow from the mean electronic permittivity. The principal indices are listed lowest first, and the birefringence is their spread.", "Tensors have x along a and y in the plane of a and b, and a Born tensor is that of the atom at its site's listed position, with a row for each direction of the field. An element's sites are numbered in the structure's order.", "The structure's stability wasn't tested in HSE06.", "The remaining notes are on the crystal's structure and ground state.", "The gap in r²SCAN is typically 20 to 30% too narrow, by our tests."], "values": {"electronic_permittivity": 2.85, "refractive_index": 1.69, "principal_refractive_indices": [1.684, 1.684, 1.694], "birefringence": 0.01, "reflectance_below_the_gap": 0.065, "electronic_polarisability_Å3_per_formula_unit": 26.8, "electronic_permittivity_tensor": [[2.84, 0, 0], [0, 2.84, 0], [0, 0, 2.87]], "born_charges_e": [{"site": "K", "mean": 1.23, "tensor": [[1.13, 0.01, 0], [-0.01, 1.13, 0], [0, 0, 1.44]]}, {"site": "Zr", "mean": 5.78, "tensor": [[5.67, -0.26, 0], [0.26, 5.67, 0], [0, 0, 6.0]]}, {"site": "As", "mean": 4.07, "tensor": [[4.4, 0, 0], [0, 3.92, -0.38], [0, -0.81, 3.88]]}, {"site": "O1", "mean": -2.15, "tensor": [[-1.42, 0.79, 0.43], [0.84, -3.17, -1.03], [0.51, -1.06, -1.85]]}, {"site": "O2", "mean": -2.02, "tensor": [[-1.46, 0.67, 0.66], [0.6, -2.26, -1.15], [0.56, -1.16, -2.33]]}]}, "structure": {"cell": {"a": 9.134, "c": 24.494}, "sites": [["K", "6b", 0, 0, 0], ["Zr", "12c", 0, 0, 0.1471], ["As", "18e", 0.2849, 0, 0.25], ["O", "36f", 0.0279, 0.191, 0.9063], ["O", "36f", 0.0411, 0.2038, 0.1946]], "relaxed_in": "r²SCAN", "starting_structure": "a calculated one from the Materials Project"}, "ground_state": {"method": "r²SCAN", "program": "dft", "energy_above_hull_meV_per_atom": 0, "magnetic_order": "none"}, "run_times": {"this_property": ["HSE06 single point (36 atoms, 9 k-points): 34 s on 16 vCPUs (Intel Xeon).", "HSE06 DFPT permittivity and Born charges with their ground state (36 atoms, 9 k-points, further k-points of its own for the field's response): 2.2 min on 32 vCPUs (Intel Xeon).", "Together these used 81 vCPU-minutes."]}}